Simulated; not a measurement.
{"formula": "Fe(H2PO2)3", "space_group": "R-3", "property": "band gap", "method": {"name": "HSE06, without phonons or spin–orbit coupling", "program": "dft", "known_error": "In our tests on 44 magnetic insulators of 3d metals, HSE06 missed the measured gap, mostly an edge of absorption, by 0.7 eV on average, and was usually too wide."}, "notes": ["The least direct gap is taken within one spin.", "Excitations within a partly filled d shell can absorb light far below this gap.", "Coordinates of k are in the reciprocal axes of the conventional cell.", "The remaining notes are on the crystal's structure and ground state.", "r²SCAN+rVV10 can choose the wrong magnetic order, or give one to a crystal that really has none."], "values": {"band_gap_eV": 4.1, "gap_type": "between opposite spins", "valence_top_at": "zone-boundary point k = (0.5, 0, 0.5)", "conduction_bottom_at": "zone-boundary point k = (0.5, 0.5, 0)", "least_direct_gap_eV": 4.14, "least_direct_gap_at": "zone-boundary point k = (0.5, 0, 0.5)"}, "structure": {"cell": {"a": 10.761, "c": 9.707}, "sites": [["Fe", "3a", 0, 0, 0], ["Fe", "3b", 0, 0, 0.5], ["H", "18f", 0, 0.3409, 0.4187], ["H", "18f", 0.0698, 0.5049, 0.9046], ["P", "18f", 0.0129, 0.8057, 0.2461], ["O", "18f", 0.0432, 0.1702, 0.6182], ["O", "18f", 0.0538, 0.1739, 0.8839]], "relaxed_in": "r²SCAN+rVV10", "starting_structure": "a measured one from the Crystallography Open Database"}, "ground_state": {"method": "r²SCAN+rVV10", "program": "dft", "energy_above_hull_meV_per_atom": 107, "band_gap_eV": 2.24, "magnetic_order": "ferrimagnetic"}, "notes_on_the_results": {"notes": ["The valence top is in the spin of the negative moments, and the conduction bottom in the other.", "The remaining notes are on the crystal's structure and ground state.", "Its volume ends 8% smaller than in the measured structure from which it began. The calculation leaves out thermal and zero-point expansion.", "Its opposed Fe moments are equal, as in an antiferromagnet, and it counts as ferrimagnetic only because no symmetry relates their sites."]}, "run_times": {"this_property": ["HSE06 single point with band energies (32 atoms, 3×3×3 k-mesh, bands at 3 k-points, spin-polarised): 51 s on 16 vCPUs (AMD EPYC)."]}}